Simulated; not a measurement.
{"formula": "Sr3Ti2O7", "space_group": "I4/mmm", "property": "point defect", "of": {"defect": "interstitial Ti"}, "method": {"name": "HSE06 supercell at one k-point, with the atoms relaxed from where r²SCAN left them after a search in PBEsol, and corrected for its size, with r²SCAN's changes of energy in a larger supercell of 240 atoms", "program": "VASP 6.6.1, with our DFT code for the band gap and the permittivities, and pydefect 0.10.1 for the correction", "known_error": "This sort of defect wasn't checked systematically, but donors' levels deeper than 0.1 eV were 0.3 eV from measured ones on average, and anion vacancies' 0.5 eV; those tests had no larger supercell and no relaxation in the hybrid."}, "notes": ["Charges from +4 to +2 were calculated, in a supercell of 108 atoms whose images lie 11.7 Å apart. There, at one mean-value k-point, away from Γ, VASP relaxed 19 defect structures with PBEsol, and then, with r²SCAN, the best at each charge that the defect held. A relaxation stops, often at its first step in the second functional, once it is predicted to gain under 4 meV more in the first or 8 meV in the second, and that gain is counted. One that runs out of steps may have up to 50 meV left. The size correction (after Kumagai and Oba) uses a static permittivity of 28 to 183 by axis.", "Only its likeliest places were calculated, so a lower one may have been missed. Only the nearest neighbours are listed, so longer bonds may be left out.", "A shallow level's depth isn't the hybrid's own, since the model takes its mass and permittivity from the study in r²SCAN. In such a compound of Ti, HSE06's gap may be too wide as well as too narrow, and the levels' depths err with it.", "The remaining notes are on the crystal's structure and ground state.", "The gap in r²SCAN is typically 20 to 30% too narrow, by our tests."], "caution": "Some of these results are doubtful; see the notes after them.", "values": {"host_band_gap_eV": 3.46, "stable_charges": [4, 3, 2, 1, 0], "further_charges_may_be_stable": true, "transition_levels": [{"charges": "+4/+3", "above_valence_band_eV": 3.44, "below_conduction_band_eV": 0.02, "kind": "shallow donor"}, {"charges": "+3/+2", "above_valence_band_eV": 3.46, "below_conduction_band_eV": 0.0, "kind": "shallow donor"}, {"charges": "+2/+1", "above_valence_band_eV": 3.46, "below_conduction_band_eV": 0.0, "kind": "shallow donor"}, {"charges": "+1/0", "above_valence_band_eV": 3.46, "below_conduction_band_eV": 0.0, "kind": "shallow donor"}]}, "structure": {"cell": {"a": 3.902, "c": 20.343}, "sites": [["Sr", "2a", 0, 0, 0], ["Sr", "4e", 0, 0, 0.1843], ["Ti", "4e", 0, 0, 0.4024], ["O", "2b", 0, 0, 0.5], ["O", "4e", 0, 0, 0.3064], ["O", "8g", 0, 0.5, 0.0961]], "relaxed_in": "r²SCAN", "starting_structure": "a measured one from the Crystallography Open Database"}, "ground_state": {"method": "r²SCAN", "program": "our DFT code", "energy_above_hull_meV_per_atom": 0, "magnetic_order": "none"}, "notes_on_the_results": {"notes": ["VASP then relaxed the perfect cell and four of the defect's structures in HSE06, on the same lattice. The perfect cell's atoms moved by up to 0.01 Å, which gained 0.03 eV, and the defect's structures were given the same moves beforehand. The valence-band top is the perfect cell's highest level, moved by r²SCAN's step from its k-point to the true top. The gap of 3.46 eV is HSE06's by our DFT code on r²SCAN's structure, plus the 0.02 eV by which relaxing widened it at the cell's k-point.", "With r²SCAN, VASP also relaxed the states that are stable or nearly so in a larger supercell, of 240 atoms whose images lie 15.3 Å apart, and corrected them likewise. That changed their energies by +0.04 eV at +4. HSE06 wasn't run in that cell, and its energies at those charges are given the same changes.", "As the Fermi level rises through the gap, the defect's charge goes from +4 to +3, then +2, then +1, then 0. (+4/+3) is shallow: no deeper state of its electron was found, and a hydrogen-like model with a calculated band mass of 0.66 free-electron masses binds it by roughly 0.016 eV. (+3/+2) is shallow: no deeper state of its electron was found, and a hydrogen-like model with a calculated band mass of 0.66 free-electron masses binds it by under 0.01 eV. (+2/+1) is shallow: no supercell had that charge, and a hydrogen-like model with a calculated band mass of 0.66 free-electron masses binds it by under 0.01 eV. (+1/0) is shallow: no supercell had that charge, and a hydrogen-like model with a calculated band mass of 0.66 free-electron masses binds it by under 0.01 eV. No negative state was found to be stable in the gap.", "Counting from the valence-band top, the study from r²SCAN's energies, in HSE06's gap of 3.44 eV on r²SCAN's structure, has (+4/+3) shallow, about 0.016 eV from the conduction-band bottom by a hydrogen-like model; (+3/+2) shallow, under 0.01 eV from the conduction-band bottom by a hydrogen-like model; (+2/+1) shallow, under 0.01 eV from the conduction-band bottom by a hydrogen-like model; (+1/0) shallow, under 0.01 eV from the conduction-band bottom by a hydrogen-like model.", "At a charge of +4, it has 5 O at 1.81 to 2.18 Å, and 2 O atoms have moved 0.7 Å towards it.", "The defect's own relaxation in HSE06 gained 0.07 eV at +4, 0.04 eV at +3 and 0.04 eV at +2.", "Where Ti has a partly filled d or f shell, its levels are less sure, since its starting structures and spins come from semilocal functionals, and a hybrid too can misplace such a shell. No run was made at a charge of +1 and 0, so a deeper state there isn't ruled out. No run was made at a negative charge, since the search stops where PBEsol shows no level of the defect's own for more electrons, so such a state isn't ruled out.", "These further numbers aren't settled. Another state at a charge of +3 isn't counted, since some of the charge is in a band. If it is counted, then by HSE06's own states, at +4, +3 and +2, (+4/+3) lies 0.09 eV inside the conduction band. The energy of so spread an electron depends on the cell. At its one k-point, the perfect crystal's lowest empty level lies 0.17 eV above the conduction-band bottom, and the electron gains up to 0.09 eV by exchange with itself."]}, "run_times": {"this_property": ["Our DFT code, r²SCAN single point (12 atoms, 64 k-points): 7 s on 4 vCPUs (AMD EPYC).", "Our DFT code, HSE06 single point with band energies (12 atoms, 64 k-points, bands at 4 k-points): 12 min on 16 vCPUs (AMD EPYC).", "Our DFT code, r²SCAN single point with band energies (12 atoms, 144 k-points, bands at 4 k-points): 9 s on 4 vCPUs (AMD EPYC).", "Our DFT code, r²SCAN DFPT Γ-point phonons, permittivity and Born charges with their ground state (12 atoms, 100 k-points, further k-points of its own for the field's response): 16 s on 16 vCPUs (AMD EPYC).", "pydefect, finite-size charge corrections, 28 runs: 2 to 5 s each on 4 vCPUs, summing to 81 s.", "Its runs, timed or not, include those on the perfect crystal, and the semilocal search for the defect's structures."]}}